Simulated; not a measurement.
{"formula": "Ge7Si9", "space_group": "Pm", "property": "large polarons", "method": {"name": "r²SCAN, by Fröhlich's model and Feynman's solution of it, from the band masses, the Born charges and the vibrations at Γ", "program": "dft", "known_error": "In our tests on six simple semiconductors and halides, the electrons' coupling lay within 20% of the value that follows from measurements in five (listed by Devreese, arXiv:cond-mat/0004497) and was half of it in CuCl (whose measured phonon we took from memory), and holes, edges of d or f bands and compounds of Pb, Bi or Po weren't tested."}, "notes": ["Masses are in electron masses, at the polar phonons' energy from each band edge, and α is the Fröhlich coupling. The model leaves out short-range forces, which can trap a carrier whatever its α.", "Here k is in the reciprocal vectors of the cell that is given."], "caution": "Some of these results are doubtful; see the notes after them.", "structure": {"cell": {"a": 11.069, "b": 3.915, "c": 15.656, "beta": 90}, "sites": [["Ge", "1a", 0, 0, 0], ["Ge", "1a", 0.0033, 0, 0.4967], ["Ge", "1a", 0.0076, 0, 0.2487], ["Ge", "1a", 0.1261, 0, 0.6267], ["Ge", "1a", 0.1308, 0, 0.8733], ["Ge", "1a", 0.4998, 0, 0.4986], ["Ge", "1a", 0.6266, 0, 0.6267], ["Ge", "1a", 0.6306, 0, 0.3724], ["Ge", "1b", 0.253, 0.5, 0.1226], ["Ge", "1b", 0.2568, 0.5, 0.6262], ["Ge", "1b", 0.3813, 0.5, 0.2502], ["Ge", "1b", 0.3837, 0.5, 0.9964], ["Ge", "1b", 0.7574, 0.5, 0.625], ["Ge", "1b", 0.8768, 0.5, 0.2483], ["Si", "1a", 0.1286, 0, 0.1228], ["Si", "1a", 0.1329, 0, 0.3737], ["Si", "1a", 0.5038, 0, 0.7532], ["Si", "1a", 0.5066, 0, 0.2467], ["Si", "1a", 0.5094, 0, 0.9981], ["Si", "1a", 0.6292, 0, 0.123], ["Si", "1a", 0.6314, 0, 0.8745], ["Si", "1a", 1.0005, 0, 0.7511], ["Si", "1b", 0.2536, 0.5, 0.3751], ["Si", "1b", 0.2565, 0.5, 0.8725], ["Si", "1b", 0.3753, 0.5, 0.4983], ["Si", "1b", 0.3824, 0.5, 0.7516], ["Si", "1b", 0.751, 0.5, 0.1225], ["Si", "1b", 0.7534, 0.5, 0.874], ["Si", "1b", 0.7551, 0.5, 0.3749], ["Si", "1b", 0.8739, 0.5, 0.9989], ["Si", "1b", 0.8781, 0.5, 0.4972], ["Si", "1b", 0.8799, 0.5, 0.7521]], "relaxed_in": "r²SCAN", "starting_structure": "a calculated one from the Open Quantum Materials Database"}, "values": {"electron_frohlich_coupling": null, "electron_polaron_binding_meV": null, "electron_polaron_mass_m_e": null, "hole_frohlich_coupling": 0.002, "hole_polaron_binding_meV": 0.032, "hole_polaron_mass_m_e": 0.19, "mean_longitudinal_polar_phonon_meV": 17}, "ground_state": {"method": "r²SCAN", "program": "dft", "energy_above_hull_meV_per_atom": 9, "magnetic_order": "none"}, "notes_on_the_results": {"notes": ["ε∞ is 13.06 and ε₀ is 13.1, and 1/ε∞ − 1/ε₀, as a mean over directions, is 0.000131. The longitudinal polar modes that screen most lie between 10 and 27 meV.", "Electrons, at a point near k = (0, 0.4, 0.5): the conductivity mass is 0.31, and α uses ⟨√m⟩² = 0.33. Summed over the polar modes, α is 0.00, and with a mean phonon of 17 meV the length √(ħ/2mω) is 26.3 Å. The polaron is bound by 0.037 meV, and its mass is 0.31. By direction and band, the masses run from about 0.19 to 0.68 or more, so one mass stands for them only roughly. None of these numbers for the electrons counts as a value, since in r²SCAN another valley at a point near k = (0.42, 0, 0), or a flat stretch of the band, lies within 0.05 eV of their edge, and the model leaves that out.", "Holes, at Γ: the conductivity mass is 0.19, and α uses ⟨√m⟩² = 0.25. Summed over the polar modes, α is 0.00, and with a mean phonon of 17 meV the length √(ħ/2mω) is 30.2 Å. The polaron is bound by 0.032 meV, and its mass is 0.19. With the band's anisotropy, the coupling is taken to add to the polaron's mass as α = 0.00 would in a round band. By direction and band, the masses run from about 0.073 to 1.9 or more, so one mass stands for them only roughly.", "With so narrow a calculated gap, ε∞ and a light band's mass can be far off, and the polarons' values with them.", "The remaining notes are on the crystal's structure and ground state.", "At its size, the gap in r²SCAN is typically 20 to 40% too narrow, by our tests, and can be under half the real one."]}, "run_times": {"this_property": ["r²SCAN DFPT Γ-point phonons, permittivity and Born charges with their ground state (32 atoms, 36 k-points, 144-point k-mesh for the field's response in a reduced basis): 2.4 h on 16 vCPUs (Intel Xeon).", "r²SCAN DFPT permittivity and Born charges with their ground state (32 atoms, 162 k-points, 384-point k-mesh for the density and further k-points of its own for the field's response): 10 min on 32 vCPUs (Intel Xeon).", "r²SCAN single point with band energies, 4 runs (32 atoms, 36 k-points): from 29 s (bands at 13 k-points) to 3.7 min (bands at 196 k-points) on 16 vCPUs (Intel Xeon), summing to 7.8 min.", "Together these used 47 vCPU-hours."]}}